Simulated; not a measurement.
{"molecule": "ReS", "what": "The cross section and rate for the ionisation of rhenium monosulfide by electrons, with its polarisability, in the gas", "formula": "ReS", "about": "Each species is calculated as one molecule in vacuum, in its lowest form found. Molecules are chosen to fill series, and some have never been made.", "series": ["The ions of MS, in the gas", "The ions of ReSₙ, in the gas"], "method": {"structure": "The lowest form found of the neutral, a sextet, from starts that the learned potential OrbMol-v2 proposed. It was relaxed in ωB97X-D3(BJ), in PySCF.", "cross_section": "The binary-encounter-Bethe (BEB) model of Kim and Rudd (Phys. Rev. A 50, 3954), a formula with no fitted constant, on the binding and kinetic energies of Hartree–Fock orbitals from PySCF 2.15.1. Those are in def2-TZVP. The level with the largest share (95%) of the orbital that ωB97X-D3(BJ)'s ion lacks is moved to ωB97M-V's vertical ionisation energy, as is any that lies above that, and the others keep Hartree–Fock's energies, which are often too deep. The rates depend strongly on those levels, so they're rougher than the peak. It's the total over all the ions that a collision gives, but leaves out excitation followed by autoionisation. Orbitals of like energies are listed together. Atoms beyond Ne have that basis uncontracted, and SBKJC core potentials, after Huo and Kim (Chem. Phys. Lett. 319, 576). Ionisation from those cores is left out.", "on_G₀W₀'s_levels": "The same sum, on ωB97X-D3(BJ)'s orbitals in that basis, with their binding energies from PySCF's G₀W₀ (density-fitted, by analytic continuation), and with no level moved. Each estimates a band of the photoelectron spectrum, without spin–orbit coupling, though beyond about 20 eV a real band often breaks up into satellites. Levels that DFT puts deeper than 40 eV only keep DFT's energies, and are marked so. A level's make-up is Löwdin's, in the free atoms' orbitals. Each spin has levels of its own, which only roughly stand for the ion's multiplets.", "dipole_and_polarisability": "ωB97M-V without its VV10 term, in PySCF, with all electrons in x2c-TZVPPall and diffuse functions. The polarisability is the electronic part alone, from the dipole in small static fields."}, "checks_against_measurements": ["On 1 measured peak cross section of a transition metal's compound, BEB on Hartree–Fock's levels is off by 0.30 Å² (2.0%), but that is too few to judge. BEB on G₀W₀'s levels is off by 9.7%.", "The rates, and the cross sections away from the peak, aren't checked.", "On 23 measured first photoelectron bands of transition metals' compounds (mostly closed shells), G₀W₀ is off by a mean of 0.25 eV (2.6%) and at most 0.7 eV, which passes the limit of 5% that was set beforehand. Their deeper levels aren't checked.", "On 16 measured polarisabilities (of hydrides, halides, three metallocenes and OsO4), ωB97M-V is off by a mean of 0.31 Å³ (3.6%), which passes the limit of 6% that was set beforehand, as do its trends. It had no case like this one, so this counts as unchecked."], "doubts": ["Some of these results are doubtful; see the notes after them."], "vertical_ionisation_energy_eV": {"ωB97M-V": 8.03, "PBE0-D3(BJ)": 8.07, "r²SCAN-D4": 8.11, "B2GP-PLYP-D3(BJ)": 8.17, "CCSD(T)": 7.98}, "Hartree–Fock_orbitals_[binding_eV,kinetic_eV,electrons]": [[8.4, 23.4, 2, "moved to the ionisation energy"], [9.8, 19.3, 2], [10.2, 16.4, 1], [11.7, 24.3, 1], [12.6, 41.0, 1], [12.9, 50.2, 2], [13.6, 42.8, 2], [23.3, 14.9, 1], [23.8, 14.8, 1], [54.8, 54.3, 3], [62.3, 52.4, 3], [98.4, 40.1, 1], [103.7, 38.9, 1]], "BEB_cross_section_Å²": {"10 eV": 0.588, "12 eV": 1.64, "15 eV": 3.41, "20 eV": 5.8, "30 eV": 8.39, "50 eV": 9.85, "70 eV": 9.79, "100 eV": 9.13, "200 eV": 6.89, "500 eV": 3.92, "1000 eV": 2.35}, "its_peak": {"eV": 58, "Å²": 9.9}, "BEB_rate_coefficient_for_Maxwellian_electrons_m³_per_s": {"kT = 2 eV": {"value": 8.2e-16, "with_the_methods'_highest_and_lowest_ionisation_energies": [7.7e-16, 8.4e-16]}, "kT = 3 eV": {"value": 4.8e-15, "with_the_methods'_highest_and_lowest_ionisation_energies": [4.6e-15, 4.9e-15]}, "kT = 5 eV": {"value": 2.3e-14, "with_the_methods'_highest_and_lowest_ionisation_energies": [2.3e-14, 2.4e-14]}, "kT = 10 eV": {"value": 9.3e-14, "with_the_methods'_highest_and_lowest_ionisation_energies": [9.2e-14, 9.4e-14]}}, "on_G₀W₀'s_levels": {"G₀W₀_levels_[binding_eV,kinetic_eV,electrons,make-up]": [[7.9, 30.4, 2, "64% S 3p, 30% Re 5d"], [9.5, 22.7, 2, "68% S 3p, 30% Re 5d"], [10.0, 21.4, 1, "67% Re 6s, 21% Re 5d"], [10.4, 48.8, 2, "100% Re 5d"], [10.8, 26.0, 1, "69% S 3p"], [11.3, 35.2, 2, "68% Re 5d, 32% S 3p"], [11.5, 33.7, 1, "49% S 3p, 41% Re 5d"], [19.7, 14.7, 1, "84% S 3s"], [20.3, 14.5, 1, "84% S 3s"], [51.0, 54.0, 3, "99% Re 5p", "DFT's"], [54.0, 53.1, 3, "99% Re 5p", "DFT's"], [89.5, 40.5, 1, "99% Re 5s", "DFT's"], [91.8, 40.0, 1, "99% Re 5s", "DFT's"]], "BEB_cross_section_Å²": {"8 eV": 0.0233, "10 eV": 0.608, "12 eV": 1.91, "15 eV": 4.04, "20 eV": 6.62, "30 eV": 9.54, "50 eV": 11.1, "70 eV": 11.0, "100 eV": 10.3, "200 eV": 7.75, "500 eV": 4.39, "1000 eV": 2.62}, "its_peak": {"eV": 58, "Å²": 11.2}, "BEB_rate_coefficient_for_Maxwellian_electrons_m³_per_s": {"kT = 2 eV": 9.3e-16, "kT = 3 eV": 5.6e-15, "kT = 5 eV": 2.7e-14, "kT = 10 eV": 1.1e-13}, "agreement": "Its first level, at 7.90 eV, is 2% below ωB97M-V's vertical ionisation energy without its spin–orbit shift. Its peak is 13% above that on Hartree–Fock's levels, and its rate at kT = 3 eV is 15% above theirs."}, "in_ωB97M-V": {"dipole_moment_D": 4.21, "mean_polarisability_Å³": 10.6}, "atoms_in_ωB97X-D3(BJ)_Å": "Re 0.000 0.000 0.000; S -2.103 -0.130 -0.168", "notes_on_the_results": {"doubts": ["The quartet of ReS lies too close to its sextet to be sure of its spin.", "In the reference determinant of B2GP-PLYP-D3(BJ), ReS⁺ at the neutral's structure is a mixture of spins (⟨S²⟩ is 6.61, against 6.00 for a pure quintet), which makes B2GP-PLYP-D3(BJ) less sure."]}, "run_times": ["ωB97X-D3(BJ) relaxations of a neutral species, with its vibrations, and its single points in four functionals and with spin–orbit coupling, and its ions at that structure, its Hartree–Fock orbitals and its dipole in small fields, in PySCF (2 atoms): 383 s on 4 vCPUs (AMD EPYC).", "ωB97X-D3(BJ) single points of a neutral and its cation, with the neutral's Hartree–Fock orbitals and G0W0 levels, in PySCF (2 atoms): 25 s on 4 vCPUs (AMD EPYC)."]}